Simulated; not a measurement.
{"formula": "ErBi2O4Br", "space_group": "P4/mmm", "property": "electronic permittivity and Born charges", "method": {"name": "HSE06 perturbation theory, with the ions held, on the structure from r²SCAN", "program": "our DFT code", "known_error": "In our tests of HSE06 on 19 crystals without moments, the electronic permittivity was typically 2% from the measured one, and at worst 35% too low, but no tested crystal had 4f in the core."}, "notes": ["The indices and the reflectance, at normal incidence, hold well below the gap and above the vibrations, and the polarisability is by Clausius and Mossotti's relation. A single permittivity is a mean over directions, and the single index and the reflectance follow from the mean electronic permittivity. The principal indices are listed lowest first, and the birefringence is their spread.", "Tensors have x along a and y in the plane of a and b, and a Born tensor is that of the atom at its site's listed position, with a row for each direction of the field.", "The structure's stability wasn't tested in HSE06.", "The values leave out spin–orbit coupling.", "The remaining notes are on the crystal's structure and ground state.", "Er is calculated as trivalent, with its 4f electrons held in the core, so their moment and levels are left out. Its PAW file is pslibrary's, regenerated with an added f projector that was set by agreement with VASP.", "The gap in r²SCAN is typically 20 to 30% too narrow, by our tests.", "With spin–orbit coupling a gap in r²SCAN is usually too narrow, so it needn't be nearer the real one than the gap without.", "The ground state's values with spin–orbit coupling are our DFT code's without it, plus the changes that VASP finds in r²SCAN, since our DFT code can't add it with our PAW files that hold 4f electrons in the core."], "caution": "The crystal's structure or ground state is in some doubt; see the notes after the results.", "values": {"electronic_permittivity": 5.12, "refractive_index": 2.26, "principal_refractive_indices": [2.161, 2.312, 2.312], "birefringence": 0.151, "reflectance_below_the_gap": 0.15, "electronic_polarisability_Å3_per_formula_unit": 19.0, "electronic_permittivity_tensor": [[5.35, 0, 0], [0, 5.35, 0], [0, 0, 4.67]], "born_charges_e": [{"site": "Er", "mean": 4.16, "tensor": [[3.66, 0, 0], [0, 3.66, 0], [0, 0, 5.16]]}, {"site": "Bi", "mean": 4.32, "tensor": [[5.05, 0, 0], [0, 5.05, 0], [0, 0, 2.85]]}, {"site": "O", "mean": -2.74, "tensor": [[-3.83, 0, 0], [0, -2.14, 0], [0, 0, -2.26]]}, {"site": "Br", "mean": -1.82, "tensor": [[-1.81, 0, 0], [0, -1.81, 0], [0, 0, -1.84]]}]}, "structure": {"cell": {"a": 3.858, "c": 9.241}, "sites": [["Er", "1a", 0, 0, 0], ["Bi", "2h", 0.5, 0.5, 0.2666], ["O", "4i", 0, 0.5, 0.1464], ["Br", "1b", 0, 0, 0.5]], "relaxed_in": "r²SCAN", "starting_structure": "a measured one from the Crystallography Open Database"}, "ground_state": {"method": "r²SCAN", "program": "our DFT code", "energy_above_hull_meV_per_atom": 0, "magnetic_order_without_4f_moments": "none"}, "notes_on_the_results": {"notes": ["The remaining notes are on the crystal's structure and ground state.", "The ground state's band edges weren't searched for again with spin–orbit coupling, so its gap with that may be too wide."]}, "run_times": {"this_property": ["Our DFT code, HSE06 single point (8 atoms, 32 k-points): 19 s on 16 vCPUs (AMD EPYC).", "Our DFT code, HSE06 DFPT permittivity and Born charges with their ground state (8 atoms, 32 k-points, 256-point k-mesh for the field's response in a reduced basis, 400-point k-mesh for the sum of the electric susceptibility, 18-point k-mesh for the exact exchange in that response): 5.6 min on 32 vCPUs (AMD EPYC).", "Together these used 3.1 vCPU-hours."]}}